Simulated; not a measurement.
{"formula": "BaZn3V2O8(OH)2", "space_group": "R-3m", "property": "point defect", "of": {"defect": "Zn vacancy"}, "method": {"name": "r²SCAN supercell at one k-point, searched from several starting structures in PBEsol, corrected for its size, and set against HSE06's band edges", "program": "VASP 6.6.1, with our DFT code for the band edges and the permittivity, and pydefect 0.10.1 for the correction"}, "notes": ["The remaining notes are on the crystal's structure and ground state.", "In our tests on thirteen oxides of pentavalent V, the gap in r²SCAN was from 13% narrower than the measured one to 30% wider, and more often wider."], "caution": "Some of these results are doubtful; see the notes after them.", "values": {"host_band_gap_eV": 4.66, "stable_charges": null, "transition_levels": [{"charges": "+2/+1", "above_valence_band_eV": 0.24, "below_conduction_band_eV": 4.42}, {"charges": "+1/0", "above_valence_band_eV": null, "below_conduction_band_eV": null}, {"charges": "0/-2", "above_valence_band_eV": null, "below_conduction_band_eV": null}], "formation_energy_with_fermi_level_at_valence_band_top_eV": {"+2": 2.44, "+1": 2.67, "0": null, "-2": 5.65}, "formation_energy_with_fermi_level_in_mid_gap_eV": 0.99, "growth_for_these_energies": {"favours_the_defect": "most", "chemical_potentials_from_elements_at_0_K_eV": {"Zn": -2.4}, "in_equilibrium_with": ["O₂ gas at 1000 K and 1 bar", "solid H₂O from the Materials Project", "solid Ba₂V₂O₇ from the Materials Project", "solid Zn₂V₂O₇ from the Materials Project"]}, "opposite_growth": {"chemical_potentials_from_elements_at_0_K_eV": {"Zn": -1.14}, "in_equilibrium_with": ["H₂ gas at 1000 K and 1 bar", "solid Ba₂ZnV₂O₈ from the Materials Project", "solid ZnO from the Materials Project", "solid Zn₃V₂O₈ from the Materials Project"], "adds_to_formation_energy_eV": 1.27}, "unpaired_electrons": {"+2": 0, "+1": 1, "0": 0, "-2": 0}}, "structure": {"cell": {"a": 5.941, "c": 20.941}, "sites": [["Ba", "3a", 0, 0, 0], ["Zn", "9d", 0.5, 0, 0.5], ["V", "6c", 0, 0, 0.4121], ["O", "6c", 0, 0, 0.2102], ["O", "6c", 0, 0, 0.3326], ["O", "18h", 0.1607, 0.8393, 0.562], ["H", "6c", 0, 0, 0.2577]], "relaxed_in": "r²SCAN", "starting_structure": "a measured one from the Crystallography Open Database"}, "ground_state": {"method": "r²SCAN", "program": "our DFT code", "energy_above_hull_meV_per_atom": 0, "magnetic_order": "none"}, "notes_on_the_results": {"notes": ["By its imaginary polar vibration the perfect crystal would distort at 0 K, and these numbers are for the undistorted form.", "Charges from +2 to −2 were calculated, in a supercell of 72 atoms whose images lie 9.8 Å apart. There, at one mean-value k-point, away from Γ, VASP relaxed 41 defect structures with PBEsol, and then, with r²SCAN, the best at each charge that the defect held. A relaxation stops, often at its first step in the second functional, once it is predicted to gain under 4 meV more in the first or 8 meV in the second, and that gain is counted. One that runs out of steps may have up to 50 meV left. The size correction (after Kumagai and Oba) uses a static permittivity taken as 12 to 54 by axis. In our DFT code's perturbation theory with r²SCAN a polar vibration is imaginary, at 21i cm⁻¹, so the crystal has no static permittivity of its own, and that vibration is taken as real and very soft.", "Aligned by the mean electrostatic potential, HSE06's valence-band top lies 0.90 eV below r²SCAN's, and its conduction-band bottom 0.53 eV above r²SCAN's, whose gap is 3.22 eV with the supercell's settings. Unless it is said below, a deep level stays put while those edges move, so its depth changes by that edge's shift.", "At a charge of −2, its 6 nearest O (at first 1.94 to 2.18 Å away) move by up to 0.4 Å outwards and 0.1 Å inwards. At a charge of +1, with one unpaired electron and 85% of the atoms' spin on two O, one O atom nearby moves 2.6 Å, into the empty site, and then has 1 O at 1.35 Å. At a charge of +2, one O atom nearby moves 1.6 Å towards the site, and then has 2 O at 1.40 to 1.49 Å.", "At a charge of 0 it or the atoms near it can rearrange, but the best such structure that was found misses being stable by 0.20 eV where it comes nearest: its 6 nearest O (at first 1.94 to 2.18 Å away) move by up to 0.4 Å outwards and 0.3 Å inwards, and two O have formed a bond of 1.45 Å.", "The following capture's numbers are only for information, and aren't settled, since the energy of one of its two charges isn't. At a charge of +1 the defect can capture an electron from the conduction-band bottom, which frees 3.47 eV. The atoms then rearrange, by 15.9 amu^½ Å in mass-weighted distance, and give 1.61 eV to phonons, so the emission peaks at 1.86 eV. Of that relaxation, 0.43 eV is the correction for the cell's size, mostly for the ions' polarisation beyond it. The motion and its forces are only those within the cell. An atom moves by 1.5 Å or more, so that distance is too long if a like site lies nearer. By the forces that set off that motion, the phonons' mean energy is 74 meV, and so the Huang–Rhys factor is 22. That makes the band 0.81 eV wide at half its height in the cold, and 0.86 eV at 300 K. The two states' parabolas cross 0.54 eV up, which is the classical barrier to capture without light. Any error in HSE06's gap passes into these energies. This capture is at the level (+1/0), 1.19 eV above the valence-band top and 3.47 eV below the conduction-band bottom. That isn't among the levels above, since the state at a charge of 0 misses being stable by 0.20 eV where it comes nearest. In that state, its 6 nearest O (at first 1.94 to 2.18 Å away) move by up to 0.4 Å outwards and 0.3 Å inwards, and two O have formed a bond of 1.45 Å.", "At a charge of +2 and −2 at least one starting structure didn't settle, or rearranged the whole cell, and is left out. At a charge of 0 or above, the vacancy's holes can bond the anions around it in many ways. So further starting structures brought those anions together, or moved one towards the empty site. The most promising new structures, if any, were also relaxed in r²SCAN, and count where it finds them clearly lower. A still lower one isn't ruled out. That near the valence-band top, and at so high a charge, (+2/+1) may not lie in the gap at all, given the error of the correction for the cell's size.", "The closed shell at a charge of 0 came out unstable beside a stable open one, from whose structure it wasn't started. So a lower form or spin of it may have been missed, and its energy and levels aren't settled. With the Fermi level at the valence-band top, V on Zn's site and a distant vacancy of V together cost 5.1 eV less, so there this vacancy may turn into such a pair.", "These numbers aren't settled, and are only for information. The charges that came out stable are +2, +1 and −2. With the Fermi level at the valence-band top, the formation energy came out at 3.87 eV at a charge of 0. Counted from the valence-band top, the runs put the level (+1/−2) at 0.99 eV.", "With the Fermi level at the valence-band top, the formation energy is 4.70 eV at a charge of −1. By these runs that charge is never stable.", "H₂ and O₂ are taken as no richer than at 1000 K and 1 bar, and all else is at 0 K. With the Fermi level less than 1.83 eV below the conduction-band bottom its energy is below zero, so it would form until it had pushed the Fermi level back.", "The level (+2/+1) lies inside r²SCAN's own valence band, and would leave the gap if it moved with that edge to HSE06's. Only the nearest neighbours are listed, so longer bonds may be left out. In such a compound of V, HSE06's gap may be too wide as well as too narrow, and the levels' depths err with it. The edges' error also passes into the formation energies of charged states, and of those with a shallow or localised carrier."], "on_the_method": {"known_error": "This sort of defect wasn't checked systematically, but donors' levels deeper than 0.1 eV were 0.4 eV from measured ones on average, and anion vacancies' 0.6 eV; formation energies were 0.5 eV off for Schottky and Frenkel pairs, nearly all in halides, and a like calculation of neutral oxygen vacancies was 0.8 eV off."}}, "run_times": {"this_property": ["Our DFT code, r²SCAN single point (18 atoms, 50 k-points): 10 s on 4 vCPUs (AMD EPYC).", "Our DFT code, HSE06 single point with band energies (18 atoms, 25 k-points, bands at 3 k-points): 56 s on 16 vCPUs (AMD EPYC).", "Our DFT code, r²SCAN single point with band energies (18 atoms, 108 k-points, bands at 4 k-points): 11 s on 4 vCPUs (AMD EPYC).", "Our DFT code, r²SCAN DFPT Γ-point phonons, permittivity and Born charges with their ground state (18 atoms, 50 k-points, further k-points of its own for the field's response): 32 s on 16 vCPUs (AMD EPYC).", "pydefect, finite-size charge corrections, 42 runs: 2 to 11 s each on 4 vCPUs, summing to 2.3 min.", "Its runs, timed or not, include those on the perfect crystal, and any on an element, but not those behind its hull of competing phases."]}}